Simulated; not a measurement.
{"defect": "interstitial H", "place": "5.3 Å into the SnO from interface 2, SnO(001) over amorphous Al₂O₃", "stack": "amorphous Al₂O₃ on SnO(001)", "series": ["interstitial H in a stack of amorphous Al₂O₃ on SnO(001), by its depth at interface 1, SnO(001) under amorphous Al₂O₃"], "model": "The clean cell has 221 atoms and is 10.7 × 10.7 Å in the plane. It repeats 15 Å of SnO and 13 Å of amorphous Al₂O₃, with no vacuum. The periodic stack has 15 Å of SnO(001), at its own lattice, and 13 Å of amorphous Al₂O₃, with two abrupt interfaces and no hydrogen. The glass was melted and quenched between the crystal's faces, with springs to keep the crystal whole, on the learned potential NEP89, and then annealed on the learned potential PET-MAD, while a restraint kept the layers from polarising along the normal. This one was chosen from 8 that r²SCAN+rVV10 relaxed, by their energies, gaps, built-in fields and odd coordinations. r²SCAN+rVV10 aged it by keeping whichever of 350 local disturbances lowered it, and relaxed its atoms and its period. Every Sn keeps its four O neighbours, and the outer ones' lone pairs face the glass. Three of those bond to Al, at 2.65 to 2.96 Å, and no other bond crosses. The disorder of so small a cell leaves a built-in field of about 0.2 V/nm in the SnO, in r²SCAN+rVV10. It is one model of many possible local structures.", "method": "Plane-wave PAW DFT in our DFT code, with waves that fade out about a cutoff of 510 eV and end at 561, the one k-point (¼, ¼, ¼) and 0.01 eV of Gaussian smearing. The meta-GGA r²SCAN and the screened hybrid HSE06 each relaxed all the atoms, at a fixed lattice. In this stack r²SCAN has rVV10 and HSE06 has D3(BJ), and the others have no dispersion. The learned potential PET-MAD, which knows no charge, relaxed 74 starts near this site and proposed 32 forms. Rough neutral single points, and then the relaxed states' orbitals, suggested which charges could be stable with the Fermi level between about -0.2 and 1.2 eV on HSE06's scale below. No charge past ±4 was tried, nor past ±2 in a cell that differs from the clean one only by an O atom or an added H. r²SCAN relaxed the likeliest forms, and some that were built by rule, with the charge +1, 0 or −1. In each charge that it held, it also relaxed any new form among the lowest two that another learned potential found from those forms and 32 or more distortions. That search had two rounds, whose starts and forms are counted together, repeats included. The second had more and other distortions, and handed up to twice as many forms to r²SCAN. HSE06 relaxed the lowest of them and further starts, with the charge +1, 0 or −1. Each charge's lowest state was then solved again, in every functional, with a free spin and a search for lower electronic states. A charge counts only if it stays at the defect. Its periodic images are removed by this study's own solution of Komsa and Pasquarello's model, with a Gaussian charge and a fitted dipole between layers of calculated permittivity, lined up at the far atoms. As a check, HSE06 relaxed each state again in a cell of twice the area, without that search. A layer's band edges are calculated apart, in the same functional on a k-mesh, and lined up by the potential at its inner atoms. They are the bulk material's, and lack a thin layer's confinement, though a monolayer's are those of the lone sheet. A crystal's have r²SCAN's shift from spin–orbit coupling, which nothing else has, and a glass's lie in the tails of its bands. No energy has vibrations or temperature.", "known_errors": "Against 10 measured levels of dangling bonds at Si and SiC under SiO₂, HSE06 was 0.58 eV off on average (28% of the gap). That failed our check, as it did no better between like cases than predicting no change. On Si its +1/0 levels were on average 0.31 eV too low (28%), and its 0/−1 levels 0.13 eV too high (12%). On SiC those of a C adatom over a second-layer C, which may not be the measured centre, were 2.01 eV too high (62%). Against 46 measured levels of main-group defects in bulk crystals, placed in the middle of such stacks' channels, HSE06 gave a value for 43, and was 0.13 eV off on average (7% of the gap). That missed our marks, but beat predicting no change between like cases. Against 24 measured levels of transition metals placed likewise, HSE06 was 0.18 eV off on average (13% of the gap). That passed our check. Against 9 measured levels in insulators, which are less surely assigned, HSE06 gave a value for 7, and was 0.54 eV off on average (8% of the insulator's calculated gap), mostly too low. That missed our marks, but beat predicting no change between like cases. Against 36 measured valence offsets at insulators, HSE06 was 0.73 eV off on average (36% of their size), mostly too low. That missed our marks, but beat predicting no change between like cases. HSE06's isotropic hyperfine couplings were a median of 22% from 9 measured ones. That missed our marks, but beat predicting no change between like cases. A 4×4 k-mesh moved r²SCAN's formation energies of seven defects by up to 0.03 eV (about 1%) in a stack on Si that is 12 Å wide, and a Si vacancy's by 0.18 eV (about 5%) in one of 11 Å. The search for forms had one round unless the method says two, and it can miss a lower one, above all in a glass. After one round, a harder search put some charge over 0.1 eV lower in r²SCAN in 18 of 70 random defects, by 0.55 eV on average (19% of those formation energies) and up to 1.3. After two, a third round did so in 8 of 50 others, by 0.47 eV on average (23% of those formation energies) and up to 1.0. A state with fewer than two unpaired electrons had our DFT code's light search for lower electronic states, and its standard one lowered none of 180 such states. In 139 defects, VASP's r²SCAN levels on the same structures differed by 0.02 eV on average (0.8% of the first layer's HSE06 gap).", "notes": ["In charge +1 the atoms ended in different forms in HSE06 and r²SCAN, so part of their difference is one of structure.", "At a level outside the gap of SnO, one of the two charges would in time give its carrier to those bands. It stays at the defect here, since this thin cell's gap is wider or its own atoms hold it."], "conventions": "Edges, levels and orbitals count from each functional's own valence edge of SnO, where that layer comes nearest to the defect. A formation energy has the Fermi level there, and exchanges atoms with H₂ molecules. Atoms keep their numbers in the clean stack. The near atoms' places count from the defect's centre, with z across the layers. Each is at its periodic image nearest that, so a bond may cross the cell's edge. An IAO charge is an atom's charge in our DFT code's intrinsic atomic orbitals. A distortion includes any shift of whole layers against each other, which so small a cell can exaggerate.", "band_edges_eV": {"HSE06": {"SnO": {"valence": 0.0, "conduction": 0.24}, "amorphous Al₂O₃": {"valence": -3.24, "conduction": 2.2}}, "HISS": {"SnO": {"valence": 0.0, "conduction": 0.4}, "amorphous Al₂O₃": {"valence": -3.84, "conduction": 2.66}}, "TASK": {"SnO": {"valence": 0.0, "conduction": 0.43}, "amorphous Al₂O₃": {"valence": -2.85, "conduction": 3.27}}, "r²SCAN": {"SnO": {"valence": 0.0, "conduction": -0.01}, "amorphous Al₂O₃": {"valence": -2.55, "conduction": 1.75}}, "G₀W₀ from HSE06, in the bulk crystal, on HSE06's scale, with no like correction to the defect's levels": {"known_error": "G₀W₀'s edges aren't shown to be better than the hybrids'. It has no vertex terms or vibrations, its gap of Si is 1.41 eV, or 26% over the 1.12 measured at room temperature, and a start from r²SCAN made seven crystals' gaps 6 to 15% narrower.", "SnO": {"valence": -0.73, "conduction": 0.07}}}, "lowest held charges as the Fermi level rises through the gap of SnO": {"HSE06": ["+1"], "HISS": ["+1"], "TASK": ["+1", "−1"], "r²SCAN": ["+1"]}, "charge_transition_levels": [{"charges": "+1/0", "eV": {"HSE06": 0.83, "HISS": 0.95, "TASK": 0.77, "r²SCAN": 0.42}, "against SnO": {"over the conduction edge": ["HSE06", "HISS", "TASK", "r²SCAN"]}, "in_HSE06": {"both_charges_can_be_the_lowest": false, "mass_weighted_distortion_angstrom_root_u": 9.8, "note": "The two charges differ in their bonds, so the distortion and any relaxation energy include that rebonding, which may have a barrier.", "from the edges of SnO, eV": {"over_valence": 0.83, "under_conduction": -0.59}, "from the edges of amorphous Al₂O₃, eV": {"over_valence": 4.07, "under_conduction": 1.37}, "at the fixed atoms of charge 0": {"vertical_level_eV": -0.38, "relaxation_energy_eV": 1.21}, "eV in a cell of twice the area": 0.81}}, {"charges": "+1/−1", "eV": {"HSE06": 0.53, "HISS": 0.56, "TASK": 0.37, "r²SCAN": 0.27}, "against SnO": {"over the conduction edge": ["HSE06", "HISS", "r²SCAN"], "in the gap": ["TASK"]}, "in_HSE06": {"both_charges_can_be_the_lowest": true, "mass_weighted_distortion_angstrom_root_u": 12.1, "note": "The two charges differ in their bonds, so the distortion and any relaxation energy include that rebonding, which may have a barrier.", "from the edges of SnO, eV": {"over_valence": 0.53, "under_conduction": -0.29}, "from the edges of amorphous Al₂O₃, eV": {"over_valence": 3.77, "under_conduction": 1.67}, "eV in a cell of twice the area": 0.51}}, {"charges": "0/−1", "eV": {"HSE06": 0.23, "HISS": 0.17, "TASK": -0.03, "r²SCAN": 0.12}, "against SnO": {"in the gap": ["HSE06", "HISS"], "under the valence edge": ["TASK"], "over the conduction edge": ["r²SCAN"]}, "in_HSE06": {"both_charges_can_be_the_lowest": false, "note": "The two charges differ in their bonds, so the distortion and any relaxation energy include that rebonding, which may have a barrier.", "from the edges of SnO, eV": {"over_valence": 0.23, "under_conduction": 0.01}, "from the edges of amorphous Al₂O₃, eV": {"over_valence": 3.47, "under_conduction": 1.97}, "eV in a cell of twice the area": 0.21}}], "U = E(q+1) + E(q−1) − 2E(q), in eV, by q": {"0": {"HSE06": -0.61, "HISS": -0.78, "TASK": -0.8, "r²SCAN": -0.3}}, "charge_states": [{"charge": "+1", "formation_energy_eV": {"HSE06": 0.72, "HISS": 0.82, "r²SCAN": 1.05}, "in_HSE06": {"net_spin_moment_mu_B": 0, "atoms": [{"atom": "H222", "bonds_angstrom": {"O59": 0.984}, "iao_charge": 0.32}, {"atom": "Sn27", "bonds_angstrom": {"O51": 2.09, "O58": 2.167, "O62": 2.205}, "bond_angles_degrees": [78.5, 79.4, 114.5], "iao_charge": 0.83, "iao_charge_in_the_clean_stack": 0.84}, {"atom": "O59", "bonds_angstrom": {"H222": 0.984, "Sn25": 2.182, "Sn17": 2.338, "Sn18": 2.362}, "bond_angles_degrees": [85.7, 86.1, 104.6, 107.1, 109.1, 143.9], "iao_charge": -0.76, "iao_charge_in_the_clean_stack": -0.84}], "new_bonds_angstrom": {"O59–H222": 0.98}, "broken_bonds_angstrom": {"Sn27–O59": 3.0}, "largest_move_of_a_host_atom_angstrom": {"within 5 Å": 0.75, "beyond": 0.17}, "included_correction_for_periodic_images_eV": 0.02, "near_atoms_angstrom": {"Sn21": [-1.46, -0.05, 1.18], "Sn11": [1.24, -0.07, -1.43], "O51": [-0.14, 1.23, 2.47], "O74": [-0.11, 1.24, -2.47], "O58": [-0.03, -1.49, 2.4], "O75": [-0.16, -1.45, -2.43], "Sn20": [1.09, 2.56, 1.18], "Sn18": [0.87, -2.97, 1.14], "Sn14": [-1.55, 2.61, -1.31], "Sn12": [-1.63, -2.66, -1.32], "O62": [2.58, 1.11, 2.34], "O59": [2.8, -1.72, 1.69], "Sn27": [1.13, -0.05, 3.53], "O57": [-2.8, 1.35, 2.23], "H222": [3.21, -2.15, 0.9], "Sn5": [-1.48, -0.03, -3.69], "O80": [-2.83, -1.28, -2.48], "Sn17": [4.05, 0.17, 1.12], "Sn25": [3.73, -2.71, 3.4]}}, "change of HSE06's formation energy in a cell of twice the area, eV": 0.01, "higher_forms_without_the_electronic_search": {"HSE06": [{"eV_higher": 0.07, "net_spin_moment_mu_B": 0, "new_bonds_angstrom": {"Sn11–H222": 1.7}}], "r²SCAN": [{"eV_higher": 0.04, "net_spin_moment_mu_B": 0, "new_bonds_angstrom": {"O59–H222": 0.99}, "broken_bonds_angstrom": {"Sn25–O59": 3.09}}, {"eV_higher": 0.08, "net_spin_moment_mu_B": 0, "new_bonds_angstrom": {"Sn21–H222": 1.7}}, {"eV_higher": 0.13, "net_spin_moment_mu_B": 0, "new_bonds_angstrom": {"O62–H222": 0.99}, "broken_bonds_angstrom": {"Sn26–O62": 3.05}}, {"eV_higher": 0.29, "net_spin_moment_mu_B": 0, "new_bonds_angstrom": {"O58–H222": 0.97}, "broken_bonds_angstrom": {"Sn21–O58": 3.14}}, {"eV_higher": 0.34, "net_spin_moment_mu_B": 0, "new_bonds_angstrom": {"Sn9–Sn18": 3.06, "O58–H222": 0.98}, "broken_bonds_angstrom": {"Sn18–O58": 3.12, "Sn18–O64": 2.97}}]}}, {"charge": "0", "formation_energy_eV": {"HSE06": 1.55, "HISS": 1.77, "r²SCAN": 1.47}, "in_HSE06": {"net_spin_moment_mu_B": 1, "atoms": [{"atom": "H222", "bonds_angstrom": {"Sn11": 1.962, "Sn21": 2.0}, "bond_angles_degrees": [169.3], "iao_charge": -0.17}], "new_bonds_angstrom": {"Sn11–H222": 1.96, "Sn21–H222": 2.0}, "largest_move_of_a_host_atom_angstrom": {"within 5 Å": 0.2, "beyond": 0.17}, "hirshfeld_spins": {"Sn11": 0.19, "Sn21": 0.18, "H222": 0.12, "Sn15": 0.06}, "hyperfine_couplings_MHz": [{"atom": "Sn11", "isotope": "Sn-119", "isotropic": -4895.0, "principal_values": [-5110.8, -4814.4, -4759.8]}, {"atom": "Sn21", "isotope": "Sn-119", "isotropic": -4614.0, "principal_values": [-4804.8, -4541.2, -4496.0]}, {"atom": "Sn15", "isotope": "Sn-119", "isotropic": -1506.4, "principal_values": [-1550.5, -1492.2, -1476.6]}, {"atom": "Sn17", "isotope": "Sn-119", "isotropic": -1234.9, "principal_values": [-1282.4, -1218.4, -1203.9]}], "included_correction_for_periodic_images_eV": 0.0, "near_atoms_angstrom": {"H222": [0.0, 0.0, 0.0], "Sn11": [1.31, 0.01, -1.46], "Sn21": [-1.59, -0.04, 1.21], "O51": [-0.22, 1.29, 2.35], "O75": [-0.09, -1.37, -2.38], "O58": [-0.26, -1.39, 2.37], "O74": [-0.07, 1.32, -2.46], "Sn20": [1.07, 2.64, 1.17], "Sn18": [1.03, -2.72, 1.17], "Sn12": [-1.58, -2.62, -1.26], "Sn14": [-1.53, 2.65, -1.27], "O59": [2.44, -1.37, 2.25], "O62": [2.47, 1.3, 2.29], "Sn27": [1.13, -0.05, 3.44], "O80": [-2.79, -1.26, -2.42], "Sn5": [-1.46, 0.01, -3.63], "O57": [-2.9, 1.33, 2.35]}}, "change of HSE06's formation energy in a cell of twice the area, eV": -0.01}, {"charge": "−1", "formation_energy_eV": {"HSE06": 1.78, "HISS": 1.94, "r²SCAN": 1.59}, "in_HSE06": {"net_spin_moment_mu_B": 0, "atoms": [{"atom": "H222", "bonds_angstrom": {"Sn11": 1.853, "Sn21": 2.08}, "bond_angles_degrees": [161.4], "iao_charge": -0.24}, {"atom": "Sn11", "bonds_angstrom": {"H222": 1.853, "O75": 2.14, "O74": 2.149}, "bond_angles_degrees": [79.3, 88.5, 89.3], "iao_charge": 0.69, "iao_charge_in_the_clean_stack": 0.83}, {"atom": "O73", "bonds_angstrom": {"Sn9": 2.125, "Sn1": 2.142, "Sn2": 2.143}, "bond_angles_degrees": [106.7, 111.1, 140.8], "iao_charge": -0.87, "iao_charge_in_the_clean_stack": -0.84}, {"atom": "O77", "bonds_angstrom": {"Sn10": 2.125, "Sn1": 2.141, "Sn4": 2.165}, "bond_angles_degrees": [106.3, 113.6, 134.0], "iao_charge": -0.86, "iao_charge_in_the_clean_stack": -0.84}], "new_bonds_angstrom": {"Sn11–H222": 1.85, "Sn21–H222": 2.08}, "broken_bonds_angstrom": {"Sn11–O73": 2.83, "Sn11–O77": 2.75}, "largest_move_of_a_host_atom_angstrom": {"within 5 Å": 0.75, "beyond": 0.41}, "included_correction_for_periodic_images_eV": 0.05, "near_atoms_angstrom": {"H222": [0.15, 0.0, 0.11], "Sn11": [1.34, 0.03, -1.3], "Sn21": [-1.64, -0.02, 1.18], "O75": [0.08, -1.35, -2.34], "O74": [0.04, 1.38, -2.34], "O51": [-0.25, 1.32, 2.37], "O58": [-0.28, -1.39, 2.37], "Sn20": [1.04, 2.64, 1.17], "Sn18": [1.02, -2.7, 1.16], "Sn12": [-1.51, -2.57, -1.27], "Sn14": [-1.5, 2.7, -1.28], "O59": [2.43, -1.37, 2.26], "Sn27": [1.1, -0.04, 3.42], "O62": [2.45, 1.3, 2.29], "O80": [-2.65, -1.19, -2.46], "Sn5": [-1.32, 0.08, -3.6], "O57": [-2.96, 1.38, 2.44], "O77": [2.81, 1.57, -3.04], "O73": [2.84, -1.44, -3.21], "Sn2": [1.13, -2.6, -3.78], "Sn9": [3.75, -2.43, -1.57], "Sn4": [1.13, 2.74, -3.75], "Sn10": [3.75, 2.72, -1.53], "Sn1": [4.11, 0.13, -3.95]}}, "change of HSE06's formation energy in a cell of twice the area, eV": -0.03, "higher_forms_without_the_electronic_search": {"r²SCAN": [{"eV_higher": 0.06, "net_spin_moment_mu_B": 0, "new_bonds_angstrom": {"Sn11–H222": 2.04, "Sn17–H222": 1.92}, "broken_bonds_angstrom": {"Sn17–O56": 2.58}}]}}], "agreement_of_the_functionals": {"formation_energies_of_one_sign": "3 of 3"}, "run_times": ["r²SCAN relaxation in our DFT code, 24 runs (221 to 222 atoms): 80 to 536 s each on 16 vCPUs (AMD EPYC, Intel Xeon).", "search of the defect's forms with the learned potential PET-MAD, 2 runs (222 atoms): 310 to 360 s each on 16 vCPUs (AMD EPYC).", "r²SCAN single point with a search for lower states in our DFT code, 4 runs (221 to 222 atoms): 106 to 169 s each on 16 vCPUs (AMD EPYC).", "r²SCAN rough single points on the proposed forms in our DFT code, 4 runs (222 atoms): 72 to 97 s each on 16 vCPUs (AMD EPYC).", "relaxations with a learned potential, and not DFT, 6 runs (222 atoms): 6 to 14 s each on one shared H100.", "HSE06 relaxation in our DFT code, 6 runs (221 to 222 atoms): 282 to 524 s each on 16 vCPUs (AMD EPYC).", "HSE06 single point with a search for lower states in our DFT code, 4 runs (221 to 222 atoms): 35 to 39 s each on one H200.", "HISS single point with a search for lower states in our DFT code, 3 runs (222 atoms): 50 to 51 s each on one H100.", "HISS single point with a search for lower states in our DFT code (221 atoms): 60 s on one H200.", "TASK single point with a search for lower states in our DFT code, 3 runs (222 atoms): 12 to 13 s each on one H100.", "TASK single point with a search for lower states in our DFT code (221 atoms): 124 s on 16 vCPUs (AMD EPYC).", "HSE06 single point with a search for lower states in our DFT code (222 atoms): 43 s on one H100.", "HSE06 relaxation in our DFT code, 4 runs (442 to 443 atoms): 37 to 63 s each on one H100."]}